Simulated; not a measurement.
{"material": "amorphous Si₆₅N₁₈O₉C₈ at 2.671 g/cm³", "family": "covalent amorphous films", "design": {"base": "Si", "second": "N", "second_percent": 18, "third": "C", "third_percent": 8, "fourth": "O", "fourth_percent": 9, "packing": 104}, "nominal_atomic_percent": {"C": 8.0, "N": 18.0, "O": 9.0, "Si": 65.0}, "method": "One cell of this glass, which learned potentials quenched from the melt and DFT then relaxed. One cell's values scatter about the glass's. Springs hindered gas molecules from forming while it was hot, and where there is Si they also hinder any O from bonding to C or H. The density is an input. So fast a quench leaves far more dangling bonds than a real film has, and the composition may really crystallise or unmix. VASP then calculated the cells in r²SCAN+rVV10 at one k-point, without spin. A learned potential proposes how the ions follow a strain or a field, and directions in which it slides are pinned. That can leave one cell's modulus a fifth too high. The moduli are Voigt's averages, an upper bound. Neighbours are counted within 0.4 Å of the sum of their covalent radii but not across four-membered rings, and their means are over the atoms other than hydrogen. The mean bond length averages each kind of bond's median, and leaves out bonds to hydrogen. The formation energy is from the elements' crystals and molecules, with no correction. The electrons' responses are plain r²SCAN's. The spectrum is of independent electrons on a finer mesh, with the empty bands raised by HSE06's shift. The index is at 633 nm, from ε∞ in a finite field, with that spectrum's dispersion.", "check_against_measurements": {"summary": "Against measurements on deposited films, at their measured densities, this method's mean error, and its root-mean-square error in a change, were: Young's modulus 15% high and 31% (9 cases, and 4 with no value); index 31% high and 76% (10 cases, and 7 with no value); dielectric constant κ 4% low and 23% (13 cases, and 1 with no value). Over amorphous materials of all sorts, they were 1% high and 2% for 50 bond lengths, and 1% high and 13% for 53 coordination numbers. The index did no better than predicting no change. No formation energy or thermal conductivity was compared.", "properties": {"Young's modulus": {"bar": "missed, with an error in a change of 31%, against a bar of 22% and 143% for predicting no change", "least_change_taken_as_resolved": "37%"}, "dielectric constant κ": {"bar": "missed, with an error in a change of 23%, against a bar of 15% and 40% for predicting no change", "least_change_taken_as_resolved": "27%"}, "mean bond length": {"bar": "missed, with an error in a change of 2.7% among films, against a bar of 2% and 22% for predicting no change", "least_change_taken_as_resolved": "4%"}, "mean coordination number": {"bar": "missed, with an error in a change of 13% (15% among films), against a bar of 10% and 69% for predicting no change", "least_change_taken_as_resolved": "17%"}}, "failed": {"refractive index": "an error in a change of 76%, against a bar of 3.5% and 18% for predicting no change"}}, "atoms_in_the_cell": {"C": 8, "N": 18, "O": 9, "Si": 65}, "density_g_per_cm3": 2.671, "youngs_modulus_gpa": 132.871, "mean_coordination": 3.56, "mean_bond_length_angstrom": 2.034, "formation_energy_ev_per_atom": -0.483, "pressure_gpa": -0.306, "bulk_modulus_gpa": 89.126, "shear_modulus_gpa": 53.083, "hse06_gap_between_levels_at_gamma_ev": 0.232, "failures": ["It gave no response to a field. Its gap in r²SCAN is under 0.25 eV, which is too narrow for a finite field."], "structure_from_the_learned_potential": {"cubic_cell_side_angstrom": 11.295, "positions_angstrom": {"C": [[2.261, 2.057, 3.264], [4.897, 8.892, 0.972], [7.09, 10.348, 2.785], [3.586, 0.326, 0.976], [10.787, 0.857, 4.11], [6.425, 6.17, 0.683], [7.902, 8.965, 0.404], [6.525, 0.207, 0.164]], "N": [[7.244, 10.253, 9.025], [4.556, 10.221, 9.782], [8.868, 1.118, 1.785], [2.204, 2.663, 0.381], [9.425, 8.774, 9.209], [5.867, 1.476, 8.983], [6.275, 4.477, 9.437], [3.816, 5.111, 10.686], [10.055, 9.944, 2.363], [2.935, 7.896, 10.305], [4.153, 3.822, 2.03], [6.093, 1.798, 2.399], [7.892, 2.497, 10.577], [5.47, 7.332, 9.684], [0.51, 0.879, 1.266], [5.063, 2.679, 11.234], [9.326, 0.027, 10.533], [7.91, 1.353, 4.506]], "O": [[0.468, 8.657, 7.877], [4.098, 10.456, 3.432], [0.656, 11.141, 6.513], [0.35, 8.949, 10.493], [2.817, 9.936, 7.717], [3.073, 0.271, 5.718], [1.545, 10.265, 4.167], [3.523, 8.978, 5.522], [10.19, 6.498, 8.118]], "Si": [[0.763, 5.747, 0.404], [1.867, 9.067, 11.022], [3.08, 10.306, 4.677], [1.813, 8.611, 1.984], [0.59, 2.002, 11.131], [7.991, 6.98, 3.5], [0.545, 4.147, 5.375], [3.675, 3.624, 0.331], [7.81, 10.815, 7.455], [5.372, 7.44, 7.925], [6.45, 9.887, 1.074], [9.477, 1.823, 5.122], [4.186, 9.326, 7.031], [7.676, 5.024, 6.024], [9.319, 1.456, 7.591], [5.061, 7.177, 1.733], [5.729, 11.08, 6.335], [10.414, 0.377, 2.26], [6.503, 9.683, 4.423], [2.555, 6.435, 2.004], [10.516, 8.426, 5.142], [10.594, 3.895, 11.29], [7.499, 0.873, 2.899], [8.488, 9.822, 10.168], [2.204, 5.546, 4.18], [2.468, 6.2, 10.187], [2.165, 0.03, 7.116], [10.939, 8.465, 2.756], [9.507, 4.544, 2.137], [7.25, 5.137, 2.026], [1.742, 3.506, 7.366], [8.034, 7.131, 0.048], [3.097, 11.042, 10.477], [10.656, 0.479, 9.418], [11.002, 9.428, 9.08], [0.79, 2.173, 4.177], [4.516, 8.581, 10.451], [6.8, 1.869, 5.78], [5.747, 7.536, 3.926], [4.076, 3.487, 6.701], [1.852, 5.77, 7.964], [5.739, 3.479, 2.721], [5.481, 5.704, 10.42], [7.722, 4.816, 8.454], [8.327, 9.113, 5.826], [4.64, 1.525, 7.77], [10.114, 6.696, 1.376], [7.456, 7.247, 6.91], [4.37, 6.003, 4.974], [3.037, 3.632, 3.311], [6.0, 11.188, 9.721], [5.675, 3.996, 5.022], [0.092, 7.205, 7.206], [8.241, 1.03, 0.142], [2.478, 1.503, 8.799], [2.18, 1.382, 1.611], [3.662, 9.989, 1.889], [6.265, 2.826, 10.023], [5.249, 1.268, 0.951], [9.566, 4.176, 4.676], [0.167, 10.616, 5.035], [8.819, 7.125, 8.87], [8.493, 9.178, 2.218], [9.079, 3.221, 9.468], [4.025, 5.772, 7.213]]}}, "structure_relaxed_by_dft": {"cubic_cell_side_angstrom": 11.295, "positions_angstrom": {"C": [[2.309, 2.049, 3.312], [4.886, 8.882, 0.946], [7.078, 10.346, 2.773], [3.604, 0.313, 0.984], [10.79, 0.902, 4.125], [6.413, 6.176, 0.671], [7.913, 8.977, 0.413], [6.526, 0.207, 0.161]], "N": [[7.259, 10.273, 9.017], [4.567, 10.22, 9.769], [8.877, 1.112, 1.805], [2.22, 2.673, 0.426], [9.421, 8.779, 9.216], [5.88, 1.482, 8.989], [6.281, 4.463, 9.443], [3.803, 5.107, 10.663], [10.073, 9.954, 2.381], [2.942, 7.885, 10.255], [4.187, 3.814, 2.048], [6.12, 1.812, 2.396], [7.888, 2.496, 10.614], [5.475, 7.317, 9.663], [0.533, 0.893, 1.289], [5.058, 2.674, 11.232], [9.334, 0.041, 10.533], [7.911, 1.3, 4.533]], "O": [[0.458, 8.691, 7.866], [4.102, 10.467, 3.437], [0.662, 11.142, 6.511], [0.364, 8.914, 10.497], [2.806, 9.873, 7.722], [3.069, 0.235, 5.741], [1.531, 10.312, 4.133], [3.443, 8.935, 5.486], [10.176, 6.537, 8.108]], "Si": [[0.757, 5.785, 0.365], [1.882, 9.027, 11.02], [3.059, 10.302, 4.659], [1.835, 8.598, 1.983], [0.609, 2.033, 11.179], [8.032, 7.021, 3.512], [0.53, 4.233, 5.286], [3.692, 3.633, 0.343], [7.811, 10.798, 7.436], [5.36, 7.4, 7.904], [6.442, 9.889, 1.059], [9.476, 1.85, 5.119], [4.144, 9.239, 6.994], [7.662, 4.974, 6.134], [9.356, 1.44, 7.584], [5.037, 7.17, 1.714], [5.657, 11.025, 6.377], [10.425, 0.386, 2.273], [6.481, 9.701, 4.401], [2.565, 6.414, 1.951], [10.497, 8.46, 5.13], [10.594, 3.903, 0.041], [7.5, 0.858, 2.901], [8.492, 9.829, 10.176], [2.214, 5.578, 4.138], [2.468, 6.194, 10.121], [2.16, 11.276, 7.145], [10.972, 8.477, 2.76], [9.512, 4.609, 2.171], [7.25, 5.195, 2.054], [1.694, 3.5, 7.287], [8.03, 7.15, 0.022], [3.117, 11.024, 10.482], [10.66, 0.457, 9.399], [10.991, 9.412, 9.099], [0.788, 2.228, 4.137], [4.525, 8.574, 10.418], [6.839, 1.738, 5.839], [5.76, 7.536, 3.901], [4.073, 3.475, 6.739], [1.801, 5.774, 7.899], [5.782, 3.491, 2.759], [5.489, 5.692, 10.407], [7.786, 4.839, 8.549], [8.307, 9.107, 5.789], [4.623, 1.536, 7.815], [10.122, 6.74, 1.349], [7.454, 7.254, 6.904], [4.386, 5.995, 4.935], [3.031, 3.654, 3.287], [6.007, 11.192, 9.722], [5.676, 3.979, 5.067], [0.045, 7.255, 7.178], [8.242, 1.031, 0.163], [2.448, 1.448, 8.843], [2.221, 1.37, 1.649], [3.681, 9.981, 1.89], [6.273, 2.824, 10.041], [5.26, 1.272, 0.959], [9.526, 4.222, 4.694], [0.161, 10.649, 5.025], [8.76, 7.122, 8.868], [8.495, 9.196, 2.207], [9.096, 3.2, 9.507], [3.967, 5.76, 7.179]]}}, "run_times": ["melt and quenches on learned NEPs in LAMMPS, and an anneal on PET-MAD-S 1.6, 6 runs (100 atoms): 5,351 to 5,626 s each on 4 vCPUs (AMD EPYC).", "r²SCAN+rVV10 relaxation in VASP, 6 runs (100 atoms): 267 to 727 s each on 16 vCPUs (AMD EPYC, Intel Xeon).", "r²SCAN response to a field in VASP, 3 runs (100 atoms): 1,166 to 1,552 s each on 16 vCPUs (AMD EPYC, Intel Xeon).", "r²SCAN response to a field in VASP (again, by damped steps, as the Born charges had missed their sum rule) (100 atoms): 3,975 s on 16 vCPUs (Intel Xeon).", "r²SCAN+rVV10 force constants in VASP, 3 runs (100 atoms): 440 to 552 s each on 16 vCPUs (AMD EPYC, Intel Xeon).", "r²SCAN+rVV10 elastic constants in VASP, 6 runs (100 atoms): 774 to 1,257 s each on 16 vCPUs (AMD EPYC, Intel Xeon).", "HSE06 levels in VASP, 4 runs (100 atoms): 120 to 135 s each on 16 vCPUs (AMD EPYC).", "r²SCAN optical spectrum in VASP, 4 runs (100 atoms): 302 to 489 s each on 16 vCPUs (AMD EPYC).", "r²SCAN response to a field in VASP (again, by damped steps, as the Born charges had missed their sum rule), with no result: 11,747 s on 16 vCPUs (AMD EPYC).", "r²SCAN response to a field in VASP, with no result: 81 s on 16 vCPUs (AMD EPYC)."]}